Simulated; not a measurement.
{"formula": "Rb2HgAuCl6", "space_group": "C2/m", "property": "relaxed structure and formation energy", "method": {"name": "r²SCAN+rVV10", "program": "dft"}, "notes": ["A learned potential took the relaxation's first steps, and DFT finished it. No distortion of lower symmetry was looked for, except any that an order of spins or orbitals brings, so the crystal may be unstable against one.", "The values with spin–orbit coupling rest on a further run, with no atom moved and the spins started along c. All the others leave it out.", "The hull is built from a list of measured and predicted phases of these elements, in the same method. Most of those were relaxed by a learned potential and then loosely by DFT, which in a few left the potential's cell as it was.", "In our tests the cohesive energies of 22 transition metals missed by 0.4 eV per atom on average, and a compound carries its elements' errors in proportion.", "A label such as Cl1 counts that element's sites, in the structure's order.", "The formation energy is relative to bcc Rb, solid Hg, fcc Au and Cl₂ molecules.", "Our list of phases has no other structure of this formula, so none was compared.", "Its gap is called direct or indirect in the zone of the magnetic cell, which is twice as large as the crystal's primitive cell and folds its bands.", "Without a U, the gap in r²SCAN+rVV10 of a compound with moments on an open d shell can be several times too narrow.", "r²SCAN+rVV10 can choose the wrong magnetic order, or give one to a crystal that really has none."], "structure": {"cell": {"a": 11.975, "b": 7.101, "c": 7.842, "beta": 119.61}, "sites": [["Rb", "4i", 0.2251, 0, 0.7155], ["Hg", "2a", 0, 0, 0], ["Au", "2d", 0, 0.5, 0.5], ["Cl", "4i", 0.2249, 0, 0.1359], ["Cl", "8j", 0.0425, 0.2593, 0.3185]], "relaxed_in": "r²SCAN+rVV10", "before_relaxation": {"source": "a calculated one from the Alexandria database", "space_group": "I4/mmm", "cell": {"a": 7.532, "c": 11.017}, "sites": [["Rb", "4d", 0, 0.5, 0.25], ["Hg", "2a", 0, 0, 0], ["Au", "2b", 0, 0, 0.5], ["Cl", "4e", 0, 0, 0.221], ["Cl", "8h", 0.2704, 0.2704, 0]]}}, "values": {"formation_energy_eV_per_atom": -1.328, "energy_above_hull_meV_per_atom": 38, "cohesive_energy_eV_per_atom": 2.74, "band_gap_eV": 0.38, "gap_is_direct": false, "least_direct_gap_eV": 0.68, "density_g_per_cm3": 4.48, "volume_Å3_per_atom": 28.99, "magnetic_order": "antiferromagnetic", "kind_of_order_is_decided_in_this_method": true, "net_moment_μB_per_formula_unit": 0.0, "formation_energy_with_spin_orbit_eV_per_atom": -1.326, "band_gap_with_spin_orbit_eV": 0.37, "dimensions_of_bonding": 3, "is_polar": false, "nearest_neighbours_Å": {"Hg–Cl": 2.36, "Au–Cl": 2.43, "Rb–Cl": 3.3}, "neighbours": {"Rb": "9 Cl at 3.30 to 3.69 Å", "Hg": "6 Cl (2 at 2.36 and 4 at 2.94 Å, the nearest two 180° apart)", "Au": "6 Cl (4 at 2.43 and 2 at 3.12 Å) [AuCl₄ square]", "Cl1": "1 Hg at 2.36 Å, 1 Au at 3.12 Å and 3 Rb (1 at 3.30 and 2 at 3.69 Å)", "Cl2": "1 Au at 2.43 Å, 1 Hg at 2.94 Å (Au–Cl–Hg 160°) and 3 Rb (1 at 3.34, 1 at 3.39 and 1 at 3.59 Å)"}, "lowest_mixture_of_other_formulas": [{"formula": "RbAuCl3", "space_group": "P2_1/c", "share_of_atoms": 0.5, "formation_energy_eV_per_atom": -1.258, "structure_is_by_analogy": true}, {"formula": "RbHgCl3", "space_group": "Pnma", "share_of_atoms": 0.5, "formation_energy_eV_per_atom": -1.474, "structure_is_by_analogy": true}], "energy_above_that_mixture_meV_per_atom": 38}, "notes_on_the_results": {"notes": ["The crystal's relaxation began in space group I4/mmm with 10 atoms in the primitive cell, and didn't keep that symmetry.", "Through its 6 Cl, Hg shares corners with 6 Au. Through its 6 Cl, Au shares corners with 6 Hg. That count leaves out Rb."], "on_the_method": {"known_error": "On compounds with a large volume per atom in our tests, it missed measured formation enthalpies by 0.06 eV per atom and volumes by 1.7% on average. Its competing phases and elements may have used any of our builds. Put on one zero, their energies agreed within 0.13 meV per atom in nine of ten, but about one magnetic run in fifty ended in another state."}}, "run_times": {"relaxation_and_ground_state": ["The learned potential PET-MAD, first guess at the structure, which DFT may not use (10 atoms): 11 s on 4 vCPUs (AMD EPYC).", "r²SCAN+rVV10 single point, 5 runs: from 12 s (10 atoms, 3×3×3 k-mesh, spin-polarised) to 28 s (20 atoms, 32 k-points, spin-polarised, light settings) on 4 vCPUs (Intel Xeon), summing to 85 s.", "r²SCAN+rVV10 single point, 4 runs (20 atoms, spin-polarised): from 5 s (32 k-points, light settings) to 61 s (256 k-points) on 16 vCPUs, summing to 85 s.", "r²SCAN+rVV10 relaxation, 4 runs (spin-polarised): from 6 s (10 atoms, 7×7×7 k-mesh, 3 steps) to 2.8 min (20 atoms, 256 k-points, 11 steps) on 16 vCPUs, summing to 3.6 min.", "r²SCAN+rVV10 single point with band energies, 4 runs (20 atoms, spin-polarised): from 8 s (30 k-points, bands at 11 k-points) to 94 s (256 k-points, bands at 50 k-points) on 16 vCPUs, summing to 3.3 min.", "r²SCAN+rVV10+SOC single point with band energies (20 atoms, 30 k-points, bands at 11 k-points): 78 s on 16 vCPUs (Intel Xeon).", "Together these used 2.7 vCPU-hours."]}}